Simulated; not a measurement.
{"formula": "Zn(NO3)2", "space_group": "Pa-3", "property": "relaxed structure and formation energy", "method": {"name": "r²SCAN", "program": "dft", "known_error": "On oxides and halides in our tests, it missed measured formation enthalpies by 0.07 eV per atom and volumes by 1% on average. Its competing phases and elements may have used one too. Put on one zero, their energies agreed within 0.13 meV per atom in nine of ten, but about one magnetic run in fifty ended in another state."}, "notes": ["A learned potential took the relaxation's first steps, and DFT finished it. No distortion of lower symmetry was looked for, except any that an order of spins or orbitals brings, so the crystal may be unstable against one.", "The hull is built from a list of measured and predicted phases of these elements, in the same method. Most of those were relaxed by a learned potential and then loosely by DFT, which in a few left the potential's cell as it was.", "The formation energy is relative to hcp Zn, N₂ molecules and O₂ molecules.", "The relaxed crystal is itself among the listed phases, one from the Materials Project.", "The gap in r²SCAN is typically 20 to 30% too narrow, by our tests."], "structure": {"cell": {"a": 7.483}, "sites": [["Zn", "4a", 0, 0, 0], ["N", "8c", 0.3232, 0.3232, 0.3232], ["O", "24d", 0.0561, 0.7081, 0.3173]], "relaxed_in": "r²SCAN", "before_relaxation": {"source": "a calculated one from the Materials Project", "space_group": "Pa-3", "cell": {"a": 7.484}, "sites": [["Zn", "4a", 0, 0, 0], ["N", "8c", 0.3226, 0.3226, 0.3226], ["O", "24d", 0.0561, 0.7068, 0.3163]]}}, "values": {"formation_energy_eV_per_atom": -0.578, "energy_above_hull_meV_per_atom": 6, "cohesive_energy_eV_per_atom": 3.7, "band_gap_eV": 3.98, "gap_is_direct": false, "least_direct_gap_eV": 4.03, "density_g_per_cm3": 3.0, "volume_Å3_per_atom": 11.64, "magnetic_order": "none", "dimensions_of_bonding": 3, "is_polar": false, "nearest_neighbours_Å": {"N–O": 1.25, "Zn–O": 2.11}, "neighbours": {"Zn": "6 O at 2.11 Å [ZnO₆ octahedron, angles 78 to 102°]", "N": "3 O at 1.25 Å", "O": "1 N at 1.25 Å and 1 Zn at 2.11 Å (N–O–Zn 129°)"}, "lowest_mixture_of_other_formulas": [{"formula": "N2O4", "space_group": "Im-3", "share_of_atoms": 0.667, "formation_energy_eV_per_atom": -0.176, "structure_is_from": "the Materials Project"}, {"formula": "ZnO", "space_group": "P6_3mc", "share_of_atoms": 0.222, "formation_energy_eV_per_atom": -1.636, "structure_is_from": "the Materials Project"}, {"formula": "O2", "space_group": "C2/m", "share_of_atoms": 0.111, "formation_energy_eV_per_atom": -0.028, "structure_is_from": "the Materials Project"}], "energy_above_that_mixture_meV_per_atom": -94}, "measured": ["Measured: formation enthalpy -483.7 kJ/mol (298 K).", "Measured: formation enthalpy -115.12 kcal/mol, or -0.55468 eV/atom (298 K)."], "notes_on_the_results": {"notes": ["Through its 6 O, Zn shares corners with 6 N. Through its 3 O, N shares corners with 3 Zn.", "The crystal lies 6 meV per atom above another structure of this formula, one built by analogy with a form of CoN₂O₆, in space group R-3. That structure has a formation energy of −0.584 eV per atom and 11.3 Å³ per atom, and is listed with 36 atoms in its primitive cell. On its own mesh of k-points, that structure's gap is 3.8 eV in r²SCAN.", "No moments survive from a start with parallel spins.", "The band gap is indirect, from Γ to a point near k = (0.22, 0.22, 0.22). The least direct gap lies at a point near k = (0.12, 0.12, 0.12). Here k is in the reciprocal axes of the conventional cell."]}, "run_times": {"relaxation_and_ground_state": ["The learned potential PET-MAD, first guess at the structure, which DFT may not use (36 atoms): 11 s on 4 vCPUs (AMD EPYC).", "r²SCAN single point (36 atoms, 3×3×3 k-mesh, spin-polarised): 10 s on 4 vCPUs (AMD EPYC).", "r²SCAN single point (36 atoms, 5×5×5 k-mesh): 6 s on 16 vCPUs (AMD EPYC).", "r²SCAN relaxation (36 atoms, 3×3×3 k-mesh, 5 steps): 6 s on 16 vCPUs (AMD EPYC).", "r²SCAN single point with band energies, 2 runs (36 atoms, 3×3×3 k-mesh, bands at 16 k-points): 6 to 8 s each on 16 vCPUs (AMD EPYC).", "Together these used 8.3 vCPU-minutes."]}}